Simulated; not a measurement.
{"formula": "SrNiO3", "space_group": "P6_3/mmc", "property": "vacancy", "of": {"defect": "Sr vacancy", "charge": 0}, "method": {"name": "r²SCAN+U (U = 2.4 eV on Ni) supercell, relaxed in a fixed cell", "program": "dft", "known_error": ""}, "notes": ["Only the neutral defect was calculated, though in a crystal with a gap a charged one may cost less.", "The remaining notes are on the crystal's structure and ground state.", "In a compound of low-spin Fe, Co or Ni without moments, the gap in r²SCAN+U can be too wide as well as too narrow."], "caution": "The crystal's structure or ground state is in some doubt; see the notes after the results.", "values": {"formation_energy_with_its_atom_put_in_its_element_eV": null, "element_as": null, "change_of_net_moment_muB": null}, "structure": {"cell": {"a": 5.379, "c": 4.735}, "sites": [["Sr", "2c", "1/3", "2/3", 0.25], ["Ni", "2a", 0, 0, 0], ["O", "6h", 0.8459, 0.6918, 0.25]], "relaxed_in": "r²SCAN+U (U = 2.4 eV on Ni)", "starting_structure": "a calculated one from the Materials Cloud three-dimensional crystals database, as copied in the data set Massive Atomic Diversity"}, "ground_state": {"method": "r²SCAN+U", "program": "dft", "energy_above_hull_meV_per_atom": 17, "magnetic_order": "none"}, "notes_on_the_results": {"notes": ["Its energy isn't settled. The crystal itself has a lower form, into which the defect lets it relax. With the atom put back, the supercell of 80 atoms relaxes to 13 meV per atom under the crystal, or 1.06 eV in all. There O has moved furthest, by 0.42 Å, and to within 0.1 Å the space group is Pnma. In a supercell of 80 atoms that repeats every 10.8 Å, the calculation gave 10.30 eV for the vacancy, against fcc Sr (space group Fm-3m, ferromagnetic in r²SCAN, unlike the real metal; the moments lower that metal by about 8 meV per Sr atom). That is after 0.29 eV was taken off, by an estimate, for electrons or holes that crowd the bands. The vacancy is set against the supercell relaxed without it, which lies 1.06 eV under the undistorted crystal. The cell's net moment changed by 1.93 μB. A lone vacancy's energy in this crystal may be very different, so nothing here counts as a value. A learned potential (PET-OMat) finds the crystal itself ready to distort, as DFT does, so DFT started from the undistorted crystal. There was no general search for other minima, and one may be lower. Two further starting structures for DFT had a new bond between two of the vacancy's anions. Those gave no clearly lower form.", "The remaining notes are on the crystal's structure and ground state.", "The crystal lies 17 meV per atom above another structure of this formula, one from our own calculations in space group Pnma."]}, "run_times": {"this_property": ["The learned potential PET-OMat, relaxations of a supercell with a vacancy (79 atoms, 1 defect position): 59 s on 16 vCPUs (AMD EPYC).", "r²SCAN+U relaxation in a fixed cell, 22 runs (9 k-points): from 28 s (79 atoms, 5 steps) to 6.3 min (79 atoms, spin-polarised, 11 steps) on 16 vCPUs (AMD EPYC), summing to 58 min.", "r²SCAN+U single point, 2 runs (10 atoms): 8 s (72 k-points) and 9 s (128 k-points) on 4 vCPUs (AMD EPYC).", "r²SCAN+U single point, 2 runs (16 k-points): 40 s (80 atoms) and 90 s (79 atoms, spin-polarised) on 16 vCPUs (AMD EPYC).", "Together these used 16 vCPU-hours.", "Its runs, timed or not, include those on the perfect crystal, but not any shared ones behind its element's energy."]}}